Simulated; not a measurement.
{"formula": "LiMg4Os2H13", "space_group": "P6_3/mmc", "property": "doping limits", "method": {"name": "r²SCAN supercells of the charged native defects, at one k-point, corrected for their size, and set against HSE06's band edges", "program": "VASP 6.6.1, with our DFT code for the band edges and the permittivity, and pydefect 0.10.1 for the correction", "known_error": "Where two crystals' limits differed by 0.75 eV or more, the one with the lower value had reached the higher measured carrier density in 26 of 26 p-type pairs, mostly against three oxides, and 36 of 47 n-type ones, and in wide gaps the limits can be too hopeful by 0.7 eV or more."}, "notes": ["The limits are from vacancies of Li, Mg, Os and H; interstitial Li, Mg, Os and H; the antisites Li on H, Mg on H, Mg on Li, Os on H, Os on Li, H on Mg, H on Os, Li on Mg and Li on Os. Net charges are in brackets, with any spin. With its electrons paired, each is taken at its usual charges, or, if it has none, at growing charges of both signs, up to one that is too great for it, and beyond 4 only as far as its ions' full charges lead. Unpaired electrons are tried where one of those states has a level for them. A listed state needn't be the defect's stable one anywhere in the gap, and at a high charge may include carriers that the host traps beside it. The supercell has 160 atoms, and its images lie 9.4 Å apart. There, at one mean-value k-point, away from Γ, VASP relaxed 114 defect structures with PBEsol, and then, with r²SCAN, each defect's best at each charge that it held. A relaxation stops, often at its first step in the second functional, once it is predicted to gain under 4 meV more in the first or 8 meV in the second, and that gain is counted. One that runs out of steps may have up to 50 meV left. The size correction (after Kumagai and Oba) uses a static permittivity of 8.5 to 18.9 by axis.", "A limit is the Fermi level at which the first of these native defects costs nothing, and says nothing of whether a dopant dissolves or is shallow.", "The remaining notes are on the crystal's structure and ground state.", "The gap in r²SCAN is typically 20 to 30% too narrow, by our tests.", "With spin–orbit coupling a gap in r²SCAN is usually too narrow, so it needn't be nearer the real one than the gap without."], "caution": "Some of these results are doubtful; see the notes after them.", "structure": {"cell": {"a": 4.696, "c": 18.359}, "sites": [["Li", "2c", "1/3", "2/3", 0.25], ["Mg", "4e", 0, 0, 0.1493], ["Mg", "4f", "1/3", "2/3", 0.5525], ["Os", "4f", "1/3", "2/3", 0.1046], ["H", "2b", 0, 0, 0.25], ["H", "12k", 0.1648, 0.3296, 0.0514], ["H", "12k", 0.4992, 0.9984, 0.1604]], "relaxed_in": "r²SCAN", "starting_structure": "a calculated one from the Materials Project"}, "values": {"host_band_gap_eV": 4.59, "p_type_limit_above_valence_band_eV": null, "n_type_limit_below_conduction_band_eV": 1.25, "growth_for_these_limits": "the one that needs the least gas", "are_only_lower_bounds": true}, "ground_state": {"method": "r²SCAN", "program": "our DFT code", "energy_above_hull_meV_per_atom": 0, "magnetic_order": "none"}, "notes_on_the_results": {"notes": ["Aligned by the mean electrostatic potential, HSE06's valence-band top lies 0.60 eV below r²SCAN's, and its conduction-band bottom 0.28 eV above r²SCAN's, whose gap is 3.71 eV with the supercell's settings. These values leave out spin–orbit coupling, which narrows the ground state's gap by 0.13 eV. In compounds of Os, HSE06's gap may err either way, and the limits with it, which we haven't checked. The chemical potentials are bounded by the crystal's competing phases, calculated in our DFT code with r²SCAN at 0 K, and by H₂ at 1000 K and 1 bar, with free energies from CODATA and the NIST-JANAF tables. Any lower form of its own formula is ignored.", "p-type limit: not settled, since the atoms didn't settle around one form of Mg on H (3+), which might pin first. The structures that did settle put it at 2.83 eV or more, counted from the valence-band top into the gap. With the Fermi level at that value, Mg on Li (+) costs nothing. This is with chemical potentials, counted from the elements at 0 K, of −0.40 eV for Li, 0.00 eV for Mg, −0.34 eV for Os and −0.55 eV for H, in equilibrium with elemental Mg, solid Mg₂OsH₆ from the Materials Project, solid Li₄OsH₆ from the Materials Project and solid Mg₂OsH₄ (structure by analogy). By these energies the crystal can't form from H₂ at 1000 K and 1 bar (−0.71 eV for H), so the growth that needs the least of that gas is taken, whether or not it is the best. For p-type doping it is usually the worst. The limit depends on how stable solid Mg₂OsH₄ really is, for which only a predicted structure was used.", "In that growth, with the Fermi level at the valence-band top, the formation energies, in the order in which the donors would pin it, are −2.83 eV for Mg on Li (+), −2.72 eV for interstitial Li (+), −5.38 eV for interstitial Mg (2+), −5.13 eV for Li on H (2+), −7.52 eV for Mg on H (3+), −2.35 eV for the H vacancy (+), −4.59 eV for Mg on H (2+, spin 1/2), −1.99 eV for Mg on H (+), −1.97 eV for Li on H (+, spin 1/2), −5.66 eV for Li on H (3+, spin 1/2), −7.00 eV for Li on H (4+), −1.49 eV for interstitial Mg (+, spin 1/2), −1.39 eV for interstitial H (+), −4.54 eV for Os on H (4+, spin 1/2), −3.11 eV for Os on H (3+, spin 1), −2.55 eV for interstitial Os (3+, spin 1/2), −1.51 eV for interstitial Os (2+), −1.46 eV for Os on H (2+, spin 1/2), −0.47 eV for Os on Li (2+, spin 1/2), 0.40 eV for Os on H (+), 1.24 eV for interstitial Os (+, spin 1/2) and 2.28 eV for Os on Li (+). Mg on Li (+) has 9 H at 2.19 to 2.52 Å and 2 Os at 2.66 Å, where Li had 7 H at 2.13 to 2.71 Å and 2 Os at 2.67 Å.", "n-type limit: 1.25 eV, counted from the conduction-band bottom into the gap. With the Fermi level there, Li on Mg (−) costs nothing. This is in the same growth. The limit depends on how stable solid Mg₂OsH₄ really is, for which only a predicted structure was used.", "In that growth, with the Fermi level at the conduction-band bottom, the formation energies, in the order in which the acceptors would pin it, are −1.25 eV for Li on Mg (−), −0.98 eV for the H vacancy (−), −0.74 eV for the Li vacancy (−), −1.32 eV for the Mg vacancy (2−), −0.25 eV for interstitial H (−), 0.43 eV for Li on H (2−), 0.44 eV for Os on H (2−, spin 1/2), 0.75 eV for Os on H (3−), 0.46 eV for Li on H (−, spin 1/2), 0.61 eV for Mg on H (−), 2.04 eV for Mg on H (3−), 1.38 eV for the Os vacancy (2−), 1.03 eV for H on Mg (−), 2.10 eV for Mg on H (2−, spin 1/2), 1.24 eV for Os on H (−), 1.72 eV for the Mg vacancy (−, spin 1/2), 1.86 eV for Li on Os (−), 3.85 eV for H on Os (−) and 4.45 eV for the Os vacancy (−, spin 1/2). Where a defect costs more at a greater charge, by these energies it never takes that charge with the Fermi level in the gap. For a lower form of Os on H (3−) there is only a rough estimate from PBEsol, by which it would pin the Fermi level later. Li on Mg (−) has 12 H at 2.28 to 2.40 Å, where Mg had 12 H at 2.35 to 2.40 Å.", "Li on H (4−) and Li on H (3−) are left out, since each doesn't hold that charge here, and gives electrons to the conduction band or to distant atoms. Whether a defect holds a charge was tested only in PBEsol or r²SCAN, so a state that is left out might be held with the Fermi level between r²SCAN's band edge and HSE06's. Os on Mg wasn't calculated, being neutral at the ions' usual charges. But such an added ion may take another charge, so a limit may be too hopeful. A hole or an electron in a wide orbital that is made of a band's own states is taken to move with that band's edge from r²SCAN to HSE06. The formation energies above include that change, which is 0.56 eV for Li on H (2−), 0.28 eV for Li on H (−, spin 1/2), 0.56 eV for Mg on H (3−) and 0.28 eV for Mg on H (2−, spin 1/2)."]}, "run_times": {"this_property": ["Our DFT code, HSE06 single point with band energies (40 atoms, 16 k-points, bands at 1 k-point): 35 s on 16 vCPUs (AMD EPYC).", "Our DFT code, r²SCAN single point with band energies (40 atoms, 72 k-points, bands at 4 k-points): 14 s on 4 vCPUs (AMD EPYC).", "Our DFT code, r²SCAN DFPT Γ-point phonons, permittivity and Born charges with their ground state (40 atoms, 50 k-points, further k-points of its own for the field's response): 68 s on 16 vCPUs (AMD EPYC).", "pydefect, finite-size charge corrections, 156 runs: 2 to 6 s each on 4 vCPUs, summing to 7.4 min.", "Its runs, timed or not, include those on the perfect crystal, and any on an element, but not those behind its hull of competing phases."]}}